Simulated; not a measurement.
{"formula": "SbO2", "space_group": "C2/c", "property": "infrared spectrum", "method": {"name": "r²SCAN, from the harmonic vibrations at Γ and the Born charges", "program": "dft", "known_error": "In our tests of r²SCAN on 200 measured infrared and Raman lines of 41 crystals, half of the frequencies were within 1.6% and nine in ten within 7%, soft ones worst, but no intensity was compared with a measurement."}, "notes": ["By symmetry, the optical modes are 7Ag + 8Bg, seen in Raman spectra alone; and 9Au + 9Bu, seen in infrared spectra alone.", "The lines are at their harmonic, transverse frequencies. Stability away from Γ wasn't calculated. Intensities are areas, averaged over directions and for a mole of the formula as it's written. A relative one has the largest as 100, and is null where symmetry forbids the line. Brackets give the direction of the field that is absorbed. Only the main shares of the kinetic energy are given. A line with no motion named may still stretch bonds.", "The values leave out spin–orbit coupling.", "The remaining notes are on the crystal's structure and ground state.", "The gap in r²SCAN is typically 20 to 30% too narrow, by our tests."], "caution": "Some of these results are doubtful; see the notes after them.", "values": {"infrared_active_lines": 18, "strongest_line_cm-1": 425, "its_intensity_km_per_mol": 495, "total_intensity_km_per_mol": 2839, "highest_polar_longitudinal_frequency_cm-1": 797, "lines": [{"frequency_cm-1": 89, "symmetry": "Bu (⊥ b)", "relative_intensity": 13, "raman_active": false, "kinetic_energy": "Sb 87%"}, {"frequency_cm-1": 90, "symmetry": "Bg", "relative_intensity": null, "raman_active": true, "kinetic_energy": "Sb 98%"}, {"frequency_cm-1": 137, "symmetry": "Au (∥ b)", "relative_intensity": 2, "raman_active": false, "kinetic_energy": "Sb 87%"}, {"frequency_cm-1": 149, "symmetry": "Ag", "relative_intensity": null, "raman_active": true, "kinetic_energy": "O 91%"}, {"frequency_cm-1": 179, "symmetry": "Bu (⊥ b)", "relative_intensity": 47, "raman_active": false, "kinetic_energy": "Sb 58%, O 42%"}, {"frequency_cm-1": 196, "symmetry": "Bg", "relative_intensity": null, "raman_active": true, "kinetic_energy": "Sb 96%"}, {"frequency_cm-1": 210, "symmetry": "Ag", "relative_intensity": null, "raman_active": true, "kinetic_energy": "Sb 84%, O 16%"}, {"frequency_cm-1": 212, "symmetry": "Au (∥ b)", "relative_intensity": 0, "raman_active": false, "kinetic_energy": "Sb 88%"}, {"frequency_cm-1": 216, "symmetry": "Bu (⊥ b)", "relative_intensity": 33, "raman_active": false, "kinetic_energy": "O 73%, Sb 27%"}, {"frequency_cm-1": 243, "symmetry": "Au (∥ b)", "relative_intensity": 42, "raman_active": false, "kinetic_energy": "O 86%"}, {"frequency_cm-1": 247, "symmetry": "Bg", "relative_intensity": null, "raman_active": true, "kinetic_energy": "O 98%"}, {"frequency_cm-1": 271, "symmetry": "Bu (⊥ b)", "relative_intensity": 2, "raman_active": false, "kinetic_energy": "O 83%, Sb 17%"}, {"frequency_cm-1": 276, "symmetry": "Ag", "relative_intensity": null, "raman_active": true, "kinetic_energy": "O 95%"}, {"frequency_cm-1": 276, "symmetry": "Au (∥ b)", "relative_intensity": 4, "raman_active": false, "kinetic_energy": "Sb 76%, O 24%"}, {"frequency_cm-1": 289, "symmetry": "Bu (⊥ b)", "relative_intensity": 20, "raman_active": false, "kinetic_energy": "Sb 86%"}, {"frequency_cm-1": 315, "symmetry": "Bg", "relative_intensity": null, "raman_active": true, "kinetic_energy": "O 98%"}, {"frequency_cm-1": 350, "symmetry": "Au (∥ b)", "relative_intensity": 17, "raman_active": false, "kinetic_energy": "O 88%"}, {"frequency_cm-1": 358, "symmetry": "Bu (⊥ b)", "relative_intensity": 96, "raman_active": false, "kinetic_energy": "O 80%, Sb 20%", "motion": "stretches Sb–O"}, {"frequency_cm-1": 396, "symmetry": "Ag", "relative_intensity": null, "raman_active": true, "kinetic_energy": "O 99%"}, {"frequency_cm-1": 419, "symmetry": "Au (∥ b)", "relative_intensity": 6, "raman_active": false, "kinetic_energy": "O 75%, Sb 25%"}, {"frequency_cm-1": 425, "symmetry": "Bu (⊥ b)", "relative_intensity": 100, "raman_active": false, "kinetic_energy": "O 64%, Sb 36%"}, {"frequency_cm-1": 432, "symmetry": "Bg", "relative_intensity": null, "raman_active": true, "kinetic_energy": "O 100%"}, {"frequency_cm-1": 461, "symmetry": "Ag", "relative_intensity": null, "raman_active": true, "kinetic_energy": "O 100%", "motion": "stretches Sb–O"}, {"frequency_cm-1": 477, "symmetry": "Bg", "relative_intensity": null, "raman_active": true, "kinetic_energy": "O 99%", "motion": "stretches Sb–O"}, {"frequency_cm-1": 503, "symmetry": "Au (∥ b)", "relative_intensity": 0, "raman_active": false, "kinetic_energy": "O 93%", "motion": "stretches Sb–O"}, {"frequency_cm-1": 594, "symmetry": "Ag", "relative_intensity": null, "raman_active": true, "kinetic_energy": "O 100%", "motion": "stretches Sb–O"}, {"frequency_cm-1": 599, "symmetry": "Bu (⊥ b)", "relative_intensity": 55, "raman_active": false, "kinetic_energy": "O 95%", "motion": "stretches Sb–O"}, {"frequency_cm-1": 620, "symmetry": "Bg", "relative_intensity": null, "raman_active": true, "kinetic_energy": "O 100%", "motion": "stretches Sb–O"}, {"frequency_cm-1": 629, "symmetry": "Au (∥ b)", "relative_intensity": 61, "raman_active": false, "kinetic_energy": "O 94%", "motion": "stretches Sb–O"}, {"frequency_cm-1": 704, "symmetry": "Bu (⊥ b)", "relative_intensity": 48, "raman_active": false, "kinetic_energy": "O 93%", "motion": "stretches Sb–O"}, {"frequency_cm-1": 722, "symmetry": "Ag", "relative_intensity": null, "raman_active": true, "kinetic_energy": "O 99%", "motion": "stretches Sb–O"}, {"frequency_cm-1": 734, "symmetry": "Au (∥ b)", "relative_intensity": 29, "raman_active": false, "kinetic_energy": "O 94%", "motion": "stretches Sb–O"}, {"frequency_cm-1": 801, "symmetry": "Bg", "relative_intensity": null, "raman_active": true, "kinetic_energy": "O 100%", "motion": "stretches Sb–O"}]}, "structure": {"cell": {"a": 12.127, "b": 4.864, "c": 5.406, "beta": 104.21}, "sites": [["Sb", "4c", 0.25, 0.25, 0], ["Sb", "4e", 0, 0.2124, 0.25], ["O", "8f", 0.0938, 0.0876, 0.9657], ["O", "8f", 0.1924, 0.4483, 0.6761]], "relaxed_in": "r²SCAN", "starting_structure": "a measured one from the Crystallography Open Database"}, "ground_state": {"method": "r²SCAN", "program": "dft", "energy_above_hull_meV_per_atom": 0, "magnetic_order": "none"}, "notes_on_the_results": {"notes": ["The second strongest line, at 358 cm⁻¹, is 96% as strong as the strongest, so a small error could make them change places.", "The Born charges, as means over directions and each element's atoms, are 4.72 for Sb and −2.36 for O."]}, "run_times": {"this_property": ["r²SCAN DFPT Γ-point phonons, permittivity and Born charges with their ground state (12 atoms, 100 k-points, 100-point k-mesh for the density and further k-points of its own for the field's response): 26 s on 16 vCPUs (AMD EPYC)."]}}